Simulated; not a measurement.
{"formula": "Ca2PdZn2P3", "space_group": "P6_3/mmc", "property": "orbital make-up of the electronic states", "method": {"name": "r²SCAN, with Löwdin's projections of the states", "program": "our DFT code", "known_error": "In our tests on 61 crystals, our DFT code and VASP agreed within 0.05 eV on a centre and 1 point on a share nine times in ten, but another choice of orbitals often changes a share by 10 to 60% of itself, and typically moves a centre by 0.1 eV, or by 0.3 for an early metal's d and 0.7 for a metal's p."}, "notes": ["Our DFT code projects the states on free atoms' orbitals, made orthogonal by Löwdin's method, and our own script averages over energy, so counts and shares are approximate.", "A shell's centre is the mean energy of the middle 80% of its filled states, over all its element's atoms, and its marks are the means around their 10% and 90% points. Its count includes its share of the bonds, so a formally empty shell has one too.", "In our tests against measurement (in arXiv:1505.05245 and arXiv:2007.11150), r²SCAN put the d states of Zn and Cd 1.6 to 3.2 eV too high.", "Energies are from the Fermi level, and states are counted down to −12 eV, or −17 for Zn 3d and P 3p. A shell may have gaps between its marks, so its centre is a mean and needn't be a level. Weight in a distant band can pull a mark far out, and the centre too.", "Densities of states are of both spins, and are converged to about 5%, except beside narrow peaks and in dips. Those at the Fermi level are averaged over about 0.1 eV, so beside a steep edge they take in its tail.", "The rest of the states lies in shells that aren't named, such as most elements' outer s, or in no orbital, as between the atoms. Most metals' empty p shells aren't projected on, so their neighbours' counts and shares take in part of that weight.", "The empty d shell of Ca is projected on for the shares, and not for the counts.", "The d shell of Ca is wide enough to take in part of the neighbours' states, so its weight at the Fermi level can be too high."], "values": {"filled_shells": {"Pd 4d": {"electrons_per_atom": 9.4, "centre_eV": -3.27, "lower_mark_eV": -5.0, "upper_mark_eV": -1.2}, "Zn 3d": {"electrons_per_atom": 10.0, "centre_eV": -7.17, "lower_mark_eV": -7.4, "upper_mark_eV": -6.7}, "P 3p": {"electrons_per_atom": 4.6, "centre_eV": -2.73, "lower_mark_eV": -5.4, "upper_mark_eV": -0.6}}, "states_at_the_fermi_level_per_eV_per_atom": 0.17, "mean_states_per_eV_per_atom_in_ranges_from_the_fermi_level": {"−1.5 to 0 eV": 0.53, "−0.3 to 0 eV": 0.3, "0 to 0.3 eV": 0.098, "0 to 1.5 eV": 0.068}, "shares_at_the_fermi_level_percent": {"P 3p": 48, "Pd 4d": 30, "Ca 3d": 15, "the rest": 7}, "states_at_the_fermi_level_per_eV_per_atom_of_its_element": {"Ca 3d": 0.1, "Pd 4d": 0.41, "Zn 3d": 0.001, "P 3p": 0.22}}, "structure": {"cell": {"a": 4.04, "c": 21.95}, "sites": [["Ca", "4e", 0, 0, 0.1551], ["Pd", "2c", "1/3", "2/3", 0.25], ["Zn", "4f", "1/3", "2/3", 0.5413], ["P", "2d", "1/3", "2/3", 0.75], ["P", "4f", "1/3", "2/3", 0.073]], "relaxed_in": "r²SCAN", "starting_structure": "a calculated one, made by putting other elements into a structure from the Materials Project or the Crystallography Open Database and relaxing it with the learned potential PET-OMat"}, "ground_state": {"method": "r²SCAN", "program": "our DFT code", "energy_above_hull_meV_per_atom": 12, "magnetic_order": "none"}, "notes_on_the_results": {"notes": ["Within 1.5 eV of the Fermi level the density of states, per eV and atom and averaged over about 0.1 eV, is highest (0.68) at −1.35 eV. Within 1.5 eV of the Fermi level it is lowest (0.049) at +1.30 eV."]}, "run_times": {"this_property": ["Our DFT code, r²SCAN single point with density of states, 2 runs (16 atoms, 300 k-points, 1,083-point k-mesh for the density of states): 21 to 26 s each on 16 vCPUs.", "Of these, the runs added for the analysis of the shells (methods run: r²SCAN) used 6.9 vCPU-minutes.", "Of these, the runs added for the analysis of the Fermi level (methods run: r²SCAN) used 5.6 vCPU-minutes.", "A calculation may also rest on runs that weren't added for it."]}}